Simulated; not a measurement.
{"property": "charge levels of a point defect", "host": "diamond", "formula": "C", "space_group": "Fd-3m", "defect": "B on a site of C", "symbol": "B_C", "method": "The defects' values and the gaps are calculated by DFT, and not measured. The main ones are the hybrid HSE06's, with r²SCAN's beside them where those were obtained. The program is the DFT code, a plane-wave PAW code, at 420 eV, with one mean-value k-point in each supercell. In every functional the cell is held at r²SCAN's lattice, and the host's sites and the distances between them are r²SCAN's. At each charge r²SCAN relaxed many starts in the small cell (sites, bonds made or broken, spins and random moves), and the best of those in the main cell. HSE06 then relaxed the best few at the charges that might be stable, with further starts where a carrier might settle on one atom. In the main cell the lowest states' energies add r²SCAN's change from that k-point to a 2×2×2 mesh. Charged cells have Kumagai and Oba's correction (Phys. Rev. B 89, 195205), by our own code, with the static permittivity. Band edges are the perfect crystal's in the same functional, a hybrid's from a coarse mesh plus r²SCAN's change to a fine one, and they aren't shifted to the measured gap. As a check of the size, r²SCAN's lowest structures were relaxed again in the large cell. There is no spin–orbit coupling, dispersion term or vibrational energy. Each run's spin is collinear and fixed. Open shells with no net spin were tried only on dangling bonds in a covalent crystal, or where some moments had turned over by themselves. Holes on separate anions were mostly tried only with parallel spins, so their net spin is undecided.", "known_error": "Against 60 measured levels of pairs, most of them in Si and none a deep one in an oxide, this method's HSE06 missed by 0.09 eV on average and by at most 0.42, so close levels or spins may be in the wrong order, and 14 of the 60 came out metastable or at or beyond a band's edge. Against 18 measured binding energies HSE06 missed by 0.21 eV on average and by at most 0.74, nearly always binding too strongly. Other functionals' values weren't checked against measurements. Levels in wide-gap oxides and nitrides are probably less sure, since they move with the share of exact exchange. The large cell moved about 95% of r²SCAN's levels and bindings by 0.09 eV or less, though it tends to move a layered host's further. Searching 61 defects again, with three times the random moves, found a lower state in HSE06 for 5 of them, by 0.2 to 0.5 eV, and at 7 of 183 stable charges.", "definitions": "Each charge has the lowest sites, shape and spin that were found for it, so a level may join states on unlike sites. Levels are thermodynamic. Stable charges, structures and unlabelled values are HSE06's. A level at or just beyond an edge is of a localised state, and may lie inside the real gap, above all where HSE06's is too narrow. Another functional's values are for the same charges, from its own valence band, and may lie outside its own gap. They're left out where no such state was obtained in it, or its lowest isn't counted. A state isn't counted if a carrier has over 30% of its weight spread on the far half of the atoms, so shallow, hydrogen-like levels are missing, and such a donor or acceptor shows as charged across the gap. Nor is one in which the host breaks down at an extreme charge, by joining its anions with more holes than the parts bring or by further atoms leaving their sites, though most that have a milder charge's shape do count, as do most pairs with v_O at +2. Such states weren't searched in full. A state's energy is its cell's less the perfect cell's, with its electrons exchanged at the valence band's top and no reservoir for its atoms. Its nearest atoms are in Å from its middle. An atom's moment is the spin in its share of the cell, which can be a neighbour's dangling bond's. A small v is a vacancy.", "notes_with_values_in_HSE06_unless_they_name_another_method": ["Some of these results are doubtful; see the notes after them."], "band_gap_eV": {"HSE06": 5.3, "r2SCAN": 4.36}, "stable_charges_in_HSE06": [-1], "charge_transition_levels": [], "states": [{"method": "HSE06, with r²SCAN's change to the finer mesh in its energy", "charge": -1, "stable_for_fermi_levels_eV": [0.0, 5.3], "net_spin_μB": 0, "structure": "One B lies on a 4-fold site of C, with 4 C at 1.58 Å.", "energy_eV": {"HSE06": 96.916}, "of_which_Kumagai_Oba_correction_eV": 0.323, "nearest_atoms": ["B 0.00 0.00 0.00", "C -0.91 0.91 -0.91", "C 0.91 0.91 0.91", "C -0.91 -0.91 0.91", "C 0.91 -0.91 -0.91"]}], "search": {"charges_tried": [-3, -2, -1, 0, 1], "r2SCAN_relaxations_in_the_small_cell": 199, "r2SCAN_relaxations_in_the_main_cell": 5, "HSE06_relaxations": 2}, "host_crystal": {"lattice": "relaxed in r²SCAN", "primitive_cell_Å": ["0.0000 1.7800 -1.7800", "-1.7800 -1.7800 0.0000", "0.0000 1.7800 1.7800"], "atoms_Å": ["C -1.3350 0.4450 -1.3350", "C -0.4450 1.3350 1.3350"], "static_permittivity_in_r2SCAN_xx_yy_zz": [5.8, 5.8, 5.8], "supercells": {"small": {"atoms": 96, "nearest_image_Å": 8.7}, "main": {"atoms": 216, "nearest_image_Å": 10.7, "matrix": [[-3, 0, 3], [-3, 0, -3], [-3, -6, -3]], "k_point": [0.23, -0.23, -0.25]}, "large": {"atoms": 512, "nearest_image_Å": 14.2}}}, "notes_on_the_results": {"notes_with_values_in_HSE06_unless_they_name_another_method": ["B_C(0) has a state whose carrier is too diffuse for this cell (32% of it is on the far half of the atoms), which isn't counted. As the cell gives it, it would be stable by up to 0.30 eV, so a level near that band may be missing."]}, "run_times": ["search of many r²SCAN relaxations, four at a time, in the small cell, 5 runs (96 atoms): 159 to 575 s each on 16 vCPUs (AMD EPYC).", "r²SCAN relaxation, in the main cell, 6 runs: 29 to 76 s each on 8 vCPUs (AMD EPYC).", "HSE06 band edges, in the primitive cell (2 atoms): 8 s on 32 vCPUs (AMD EPYC).", "r²SCAN band edges, in the primitive cell, 2 runs (2 atoms): 6 to 27 s each on 32 vCPUs (AMD EPYC).", "HSE06 relaxation, in the main cell, 3 runs: 4 to 9 s each on one H100.", "r²SCAN single point, in the main cell on 2×2×2 k-points, 5 runs: 36 to 82 s each on 16 vCPUs (AMD EPYC).", "r²SCAN single point, in the main cell, 2 runs: 17 to 52 s each on 8 vCPUs (AMD EPYC).", "r²SCAN relaxation, in the large cell: 44 s on 32 vCPUs (AMD EPYC).", "r²SCAN relaxation, in the large cell, 2 runs: 7 to 8 s each on one H100."]}